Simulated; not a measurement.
{"step": "NH3* + Cl* → NH2* + HCl*", "face": "HfSi(210)", "about": "Part of a network of reactions for the thermal atomic layer deposition of HfSi on itself. The slab was cut from the crystal at rev-vdW-DF2's lattice (a = 6.878, b = 3.778, c = 5.234 Å), and is 6.0 Å thick, with its lowest 42% of atoms held and Si outermost. In rev-vdW-DF2 it had the lowest surface energy of 39 endings of 9 low-index faces that aren't polar, each in its smallest cell, at chemical potentials midway between those of the film's equilibria with its two neighbouring solids. In rev-vdW-DF2's tests of this slab with Cl, CO and an adatom, a finer k-mesh than the energies' moved an energy of adsorption by up to 0.004 eV (0.2%), a wider cell (where the site was the same) by 0.009 eV (0.5%), and more held layers by 0.07 eV (4.1%), where the percentages are of those energies' mean size.", "method": "Plane-wave PAW DFT in our DFT code. rev-vdW-DF2 made the structures and vibrations, from starts that learned potentials proposed, and r²SCAN+rVV10, optB88-vdW and RPBE are single points on those structures. optB88-vdW is close kin to rev-vdW-DF2, so their agreement shows little, and RPBE has no dispersion, so it binds large fragments too weakly. A star marks what is adsorbed. Each fragment is alone in its cell on a clean face, where a film that grows is crowded and rough. Energies are electronic, with no zero-point energy unless they say so. The slab is Hf24Si24, with its lowest 20 atoms held, in a cell of 1.07 nm² by 22.5 Å, with a dipole correction. Its k-mesh is 2×2 shifted for structures and 3×3 for energies, which are extrapolated from a Gaussian smearing of 0.2 eV. Each energy had a search for lower electronic states. rev-vdW-DF2's also tested for a magnet, and the other methods have spin only where it found one. Wavenumbers are with the slab held still, so by the reduced mass the stretch of a bond to one of its atoms is too low, by up to about half where that atom is much the lighter. Reactants and products are each at their lowest found, and apart, from runs that aren't among those timed here. Atoms count as bonded within 1.22 times the sum of their covalent radii plus 0.1 Å, and hollows of different stacking aren't told apart.", "search": "The learned potential PET-MAD began 36 scans and 80 guesses with the bonds half made, and refined the lowest, which it also tried at 24 other places. Another learned potential climbed from 32 copies of the lowest tops. DFT tried 2 of the lowest paths, and a lower one may exist. Moves between sites and conformers are taken to be faster than the step. One calculator jumped between all these structures, which is the likely cause of any warning on its trajectory's energy.", "known_errors": ["Against 15 barriers of small molecules on Ru, Rh, Ir and NiAl, derived from measurements (three are those of functionals that match molecular beams, one of them RPBE), the mean absolute error was 0.41 eV (46% of the mean size) in rev-vdW-DF2, 0.50 (55%) in r²SCAN+rVV10, 0.35 (39%) in optB88-vdW and 0.16 (18%) in RPBE. On average rev-vdW-DF2 put the 7 from the gas 0.56 eV (77%) too low, the 5 splittings on the surface 0.29 eV (31%) too low and the 3 recombinations 0.28 eV (22%) too high. In rev-vdW-DF2, 29 differences between them of over 0.2 eV (0.87 on average) were 58% off, and 86% had the right sign. So rev-vdW-DF2 missed our pass mark (0.2 eV and 25%, with differences under 50% off and 85% right in sign). RPBE met it. Trends between faces are barely tested. No measured case had a halogen, a precursor or a large ligand, or was on Mo or a silicide.", "A random 162 steps were searched again on PET-MAD alone, about three times as hard and from another seed. In rev-vdW-DF2 its top was over 0.1 eV lower (about 14% of a typical barrier) in 24, and that much higher in 11. Only 10 of the lower ones were converged saddles that lead to the products, and those were at most 0.5 eV lower.", "As a test of the program alone, VASP made r²SCAN+rVV10 single points on the same structures for 1099 steps of smaller fragments without spin. Its barriers differed from our DFT code's by a mean 0.004 eV (0.6% of their mean size), and by at most 0.03."], "outcome": "The top is a saddle that was converged on DFT's forces, with a negative curvature along its mode. DFT relaxations from its two sides gave the structures before and after it. Those could stop at 0.05 eV/Å, so either may be a shelf and no true minimum.", "top_above_the_reactants_eV": {"rev-vdW-DF2": 2.07, "r²SCAN+rVV10": 2.21, "optB88-vdW": 2.07, "RPBE": 2.05, "range": "0.16 eV, 8% of their mean size (0.14 eV without RPBE)"}, "rates": {"about": "By transition-state theory, at kT/h over the highest in free energy of the top and the two sides, with no tunnelling, diffusion or count of equivalent paths. Where two fragments meet, a constant is per site, and is to be multiplied by both coverages. The adsorbate's atoms vibrate harmonically on a rigid slab, with imaginary modes and those under 50 cm⁻¹ raised to that, which understates the entropy of what is loosely bound.", "°C": [200, 300, 400], "forward": {"rev-vdW-DF2_zero_point_change_to_the_top_eV": -0.21, "rev-vdW-DF2_prefactor_over_the_top_at_300_°C_per_s": "1.8e+13", "log10_rate_constant_per_s": {"rev-vdW-DF2": [-6.6, -3.1, -0.6], "r²SCAN+rVV10": [-8.2, -4.4, -1.6], "optB88-vdW": [-6.7, -3.1, -0.6], "RPBE": [-6.5, -2.9, -0.4], "range": [1.7, 1.5, 1.2], "range_without_RPBE": [1.6, 1.3, 1.0]}}}, "in_rev-vdW-DF2": {"apart": {"NH3*": "N to 1 Hf", "Cl*": "Cl to 1 Hf", "NH2*": "N to 2 Hf"}, "along_the_path": {"before": {"eV_against_the_top_on_the_structures_mesh": -1.95, "parting_N1–H4_Å": 1.03, "forming_H4–Cl5_Å": 2.56, "bonded": "N to 1 Hf; Cl to 2 Hf"}, "top": {"eV_against_the_top_on_the_structures_mesh": 0.0, "parting_N1–H4_Å": 2.87, "forming_H4–Cl5_Å": 1.33, "bonded": "N to 1 Hf"}, "after": {"eV_against_the_top_on_the_structures_mesh": 0.0, "parting_N1–H4_Å": 3.2, "forming_H4–Cl5_Å": 1.35, "bonded": "N to 1 Hf"}}, "at_the_top": {"bonds_to_the_slab_Å": {"N1–Hf(s)": [2.04]}, "own_bonds_Å": {"N1–H2": 1.02, "N1–H3": 1.02, "H4–Cl5": 1.33}, "bader_charge_e": -0.63, "bader_charges_e": {"N1": -1.23, "H2": 0.35, "H3": 0.35, "H4": 0.26, "Cl5": -0.37}, "work_function_eV": {"clean": 4.4, "with_it": 4.44}, "d_band_centre_of_the_bonded_atoms_when_clean_eV": 1.36, "largest_move_of_a_slab_atom_Å": 0.32, "wavenumbers_cm-1": "186i 31 50 84 107 135 262 339 474 519 553 1483 2297 3410 3498", "structure_Å": "N1 0.00 0.00 1.90; H2 0.82 0.09 2.50; H3 -0.79 -0.27 2.49; H4 1.18 2.61 1.83; Cl5 0.65 3.61 2.54; Hf(s) -0.07 0.25 -0.12"}}, "notes": ["HCl* has no energy, as it relaxed to Cl* + H*."], "doubts": ["Some of these results are doubtful; see the notes after them."], "notes_on_the_results": {"doubts": ["No minimum was found for HCl on this face, so the barrier leaves out the products. With HCl as a gas they lie 2.22 eV above the reactants in rev-vdW-DF2, and 0.16 eV above this top, so freeing it takes at least that much more."]}, "run_times": ["a search for a fragment's poses with the learned potential PET-MAD (52 atoms): 248 s on 16 vCPUs (Intel Xeon).", "a search for a step's saddles with the learned potential PET-MAD (53 atoms): 2,108 s on 16 vCPUs (Intel Xeon).", "rev-vdW-DF2 search for a saddle and its ends in our DFT code, with the learned potential PET-MAD choosing the steps, 2 runs (53 atoms): 707 to 1,357 s each on 16 vCPUs (AMD EPYC, Intel Xeon).", "rev-vdW-DF2 relaxation of a slab in our DFT code (48 atoms): 69 s on 16 vCPUs (Intel Xeon).", "rev-vdW-DF2 single point on a slab in our DFT code, with a search for lower electronic states, 3 runs (48 to 53 atoms): 25 to 360 s each on 16 vCPUs (Intel Xeon).", "r²SCAN+rVV10 single point on a slab in our DFT code, with a search for lower electronic states, 2 runs (48 to 53 atoms): 90 to 159 s each on 16 vCPUs (AMD EPYC).", "optB88-vdW single point on a slab in our DFT code, with a search for lower electronic states, 2 runs (48 to 53 atoms): 50 to 101 s each on 16 vCPUs (AMD EPYC, Intel Xeon).", "RPBE single point on a slab in our DFT code, with a search for lower electronic states, 2 runs (48 to 53 atoms): 24 to 63 s each on 16 vCPUs (AMD EPYC, Intel Xeon).", "searches for saddles and their ends with a learned potential, and not DFT (53 atoms): 36 s on one shared H100.", "rev-vdW-DF2 force constants of an adsorbate by finite differences in our DFT code (53 atoms): 331 s on 16 vCPUs (AMD EPYC)."]}